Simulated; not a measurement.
{"formula": "NbH", "space_group": "Cccm", "property": "surface energy and work function", "of": {"face": "(1 1 1)", "termination": "H, with 2 Nb at 0.61 Å beneath it as cut"}, "method": {"name": "r²SCAN on a slab", "program": "dft", "known_error": "In our r²SCAN tests, work functions were 0.2 eV too low on average and up to 0.7 (37 faces of 16 crystals), and five elements' mean surface energies within 21% of measurement; compounds' are untested."}, "notes": ["The surface stress is rough: in our test on one face of a metal, it went from 0.8 to 1.9 N/m with the mesh and the thickness.", "The cut breaks 47.3 Nb–Nb (2.98 to 3.51 Å) and 11.8 Nb–H (1.93 Å) bonds per nm², for the two new faces together.", "The slab is bare and stoichiometric. A learned potential (PET-OMat) chose its cut and starting positions, from which r²SCAN relaxed it. A reconstruction may have been missed, and no other thickness was tried."], "structure": {"cell": {"a": 3.506, "b": 4.828, "c": 4.906}, "sites": [["Nb", "4e", 0.25, 0.25, 0], ["H", "4a", 0, 0, 0.25]], "relaxed_in": "r²SCAN", "starting_structure": "a calculated one from the Materials Cloud three-dimensional crystals database, as copied in the data set Massive Atomic Diversity", "slab": {"atoms": 24, "thickness_A": 14.7, "surface_cell": {"a": 2.98, "b": 5.74, "gamma": 80.8}}}, "values": {"surface_energy_J_per_m2": 2.02, "work_function_eV": 4.21, "tensile_surface_stress_averaged_over_directions_N_per_m": 2.5, "outer_atoms_move_out_from_slab_middle_A": {"H": 0.21}}, "ground_state": {"method": "r²SCAN", "program": "dft", "energy_above_hull_meV_per_atom": 0, "magnetic_order": "none"}, "run_times": {"this_property": ["The learned potential PET-OMat, first guess at the structure, which DFT may not use (4 atoms): 7 s on 4 vCPUs (Intel Xeon).", "The learned potential PET-OMat, screening and relaxations of candidate slabs, 3 runs (at most 112 atoms): from 27 s (1 face) to 2.4 min (12 faces) on 16 vCPUs, summing to 4.2 min.", "r²SCAN relaxation in a fixed cell, 5 runs (cell with vacuum): from 17 s (12 atoms, 169 k-points, 5 steps) to 59 s (48 atoms, 52 k-points, 7 steps) on 16 vCPUs (AMD EPYC), summing to 3.0 min.", "r²SCAN single point, 6 runs: from 16 s (8 atoms, 2,622 k-points) to 51 s (48 atoms, 114 k-points, cell with vacuum) on 16 vCPUs (AMD EPYC), summing to 3.1 min.", "r²SCAN single point, 3 runs (4 atoms): from 20 s (5,054 k-points) to 53 s (5,130 k-points) on 4 vCPUs (AMD EPYC), summing to 1.8 min.", "Together these used 2.9 vCPU-hours.", "These runs were for 5 cuts of its faces together."]}}